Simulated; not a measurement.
{"formula": "MnGa2Se4", "space_group": "P-42m", "property": "refractive index and optical absorption", "method": {"name": "r²SCAN+rVV10 by independent particles, moved to HSE06's gap, without excitons, local fields, phonons or spin–orbit coupling", "program": "dft", "known_error": "We have no test on magnets, and in our tests on 54 other crystals with direct gaps over 1.2 eV, it missed the refractive index measured below the gap by 3% on average."}, "notes": ["In a magnet one shift for all transitions is crude, and those within an ion's own shell, which colour many such crystals, are missing.", "The onsets share the error of HSE06's gap. In our tests on eight chalcogenides of divalent manganese, HSE06 missed the measured gap by 0.3 eV on average, and was about 1 eV too narrow in the one oxide.", "The remaining notes are on the crystal's structure and ground state.", "Without a U, the gap in r²SCAN+rVV10 of a compound with moments on an open d shell can be several times too narrow.", "r²SCAN+rVV10 can choose the wrong magnetic order, or give one to a crystal that really has none."], "caution": "Some of these results are doubtful; see the notes after them.", "values": {"refractive_index_at_long_wavelengths": 2.55, "electronic_permittivity": 6.49, "refractive_index_at_589_nm": 2.77, "refractive_index_at_589_nm_by_polarisation": {"across c": 2.75, "along c": 2.81}, "birefringence_at_long_wavelengths": 0.047, "birefringence_at_589_nm": 0.064, "abbe_number": null, "onset_of_direct_absorption_at_1_per_μm_eV": 2.01, "onset_above_band_gap_eV": 0.17, "onset_of_direct_absorption_at_10_per_μm_eV": 3.32, "direct_absorption_at_589_nm_per_μm": 1.3, "efficiency_of_an_ideal_solar_cell_0.5_μm_thick_by_direct_absorption_percent": 19.5}, "structure": {"cell": {"a": 5.443, "c": 5.796}, "sites": [["Mn", "1a", 0, 0, 0], ["Ga", "2f", 0.5, 0, 0.5], ["Se", "4n", 0.2687, 0.2687, 0.2469]], "relaxed_in": "r²SCAN+rVV10", "starting_structure": "a calculated one from the Alexandria database"}, "ground_state": {"method": "r²SCAN+rVV10", "program": "dft", "energy_above_hull_meV_per_atom": 11, "magnetic_order": "antiferromagnetic"}, "notes_on_the_results": {"notes": ["Every transition is moved up by 0.68 eV, which makes the least direct gap 1.89 eV, as in HSE06. The band gap in HSE06 is 1.84 eV, and without phonons nothing is absorbed between the two.", "The transition across r²SCAN+rVV10's least direct gap is allowed: its Kane energy 2|p|²/m is 1.49 eV, as a mean over polarisations (2.2 across c and 0.00 along c). That is summed over the 2 transitions within about 0.03 eV of the lowest.", "Some polarisation reaches 1 per μm at 1.94 eV, and at 2.47 eV all of them do, a spread of 0.53 eV. By axis, it is first reached at 1.94 eV across c and 2.47 eV along c.", "Up to 9 eV, the mean ε₂, smoothed by 0.1 eV, has peaks of 8.7 at 5.5 eV and 11 at 6.6 eV.", "Light of 589 nm lies above the direct gap, so the index there is the real part of a complex one, which we haven't tested and which can change fast with the wavelength. The mean index rises by 0.1271 from 656 to 486 nm, for an Abbe number of 13.9, which doesn't count, since the crystal absorbs at or near those wavelengths.", "Sunlight (AM1.5G) offers 18.6 mA/cm² above the band gap of 1.84 eV, of which a film 500 nm thick on a mirror, with no reflection at its front, absorbs 13.8 by direct transitions. With only the radiative loss of a perfect absorber with that gap, a film's efficiency would be 19.5%.", "The remaining notes are on the crystal's structure and ground state.", "The crystal lies 11 meV per atom above another structure of this formula, a measured one (COD 7222755) in space group I-4."]}, "run_times": {"this_property": ["HSE06 single point with band energies (14 atoms, 36 k-points, bands at 2 k-points, spin-polarised): 46 s on 16 vCPUs (AMD EPYC).", "r²SCAN+rVV10 single point with independent-particle optics (14 atoms, 128 k-points, 178 bands, k·p interpolation between the k-points, spin-polarised): 69 s on 16 vCPUs (AMD EPYC).", "r²SCAN+rVV10 single point with independent-particle optics (14 atoms, 128 k-points, 1 k-point for the optics, 32 empty bands, spin-polarised): 33 s on 16 vCPUs (AMD EPYC).", "Together these used 39 vCPU-minutes."]}}